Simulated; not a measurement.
{"material": "amorphous SiO₂/largely crystalline HfO₂ with an oxide layer of 50% La and 50% Zr, at 3.6×10¹⁴ cations/cm²", "family": "thinner and thicker dipole layers between amorphous silica and largely crystalline hafnia", "design": {"dopant": "La", "codopant": "Zr", "share": 50, "cations": 4}, "added_cations_1e14_per_cm2": {"La": 1.81, "Zr": 1.81}, "method": "Learned potentials made this structure. NEP89 quenched the two films, and PET-MAD relaxed them, and then, with every mass set to 25 u, melted the middle of the stack at 5000 K, held it at 3200 K for 4.5 ps, cooled it to 1400 K in 9 ps and then to 100 K, and relaxed it. r²SCAN at 500 eV (PAW, Γ point, dipole correction) then relaxed it for up to 12 steps, towards 0.12 eV/Å. Atoms tagged 0 stayed where the potentials put them, and those tagged 2 moved as one body. The undoped stacks' and crystalline oxides' values were calculated beforehand in the DFT code, with the same PAW files. A threshold shift is the vacuum step of a blank, which is the same stack with a layer of HfO₂, less this stack's. The blank's layer has as many cations as this one. What HSE06 adds to the blank is taken from a blank with eight. No cell was tested for whether bonds still join the silica to the hafnia.", "check_against_measurements": "At this dose the method failed its check. With La, Al and Y, mean shifts from the blank were 0.165 V off, where predicting no shift gives 0.166, though the three came out in the measured order. From the stack with no layer, which wasn't the check's zero, they were 0.05 V off. The measured values were interpolated or scaled from other doses, and the other elements and quantities are unchecked at this one. Measured with La alone, in other stacks: −55 mV for each 10¹⁴/cm² (Suarez-Segovia et al., IEEE Electron Device Letters), and −0.35 V from a cap of unknown dose (Sato et al., VLSI Symposium 2008). No measured shift was compared for Zr.", "limits": "There is no silicon channel, gate metal or fixed charge, and the layer was put at the interface by hand. The potentials have no explicit long-range electrostatics. PET-MAD's energies favour large dipoles more than r²SCAN's do, so it probably exaggerates differences between layers. The slab's free faces can set its gap. The melt's height is fixed by an assumed volume for each oxide, which the added thickness mostly repeats.", "note": "This is one small glass. Its step scatters from glass to glass by 0.6 to 1.2 V, depending on the layer, so only the mean of many is a prediction. A state's shares are as the DFT code divides it among the atoms, and another division would give other shares.", "zero_of_the_shifts": "The blank only adds HfO₂ to HfO₂, which should shift nothing, yet its vacuum step lies 0.21 ± 0.05 V from that of the stack with no layer, for an unknown cause. So the zero of these shifts is unsure by about that much, and those from the blank were mostly more negative than the measured ones.", "threshold_shift_of_all_cells_V": {"mean": -0.257, "standard_error": 0.071, "cells": 127, "mean_from_the_stack_with_no_layer": -0.046}, "r2SCAN": {"vacuum_step_hafnia_less_silica_eV": -2.755, "slab_gap_eV": 3.323, "highest_filled_state_shares": {"O": 0.95, "Si": 0.03, "Hf": 0.01, "Zr": 0.0, "La": 0.0}, "lowest_empty_state_shares": {"O": 0.39, "Si": 0.0, "Hf": 0.61, "Zr": 0.0, "La": 0.0}, "threshold_shift_V": 1.375, "largest_force_left_eV_per_angstrom": 0.088, "dopants": {"La": {"effective_coordination_number": 6.86, "oxygen_bond_angstrom": 2.515, "share_of_its_oxygens_on_Si": 0.46, "share_of_its_oxygens_on_Hf": 0.62}, "Zr": {"effective_coordination_number": 4.6, "oxygen_bond_angstrom": 2.027, "share_of_its_oxygens_on_Si": 0.67, "share_of_its_oxygens_on_Hf": 0.44}}, "Si_O_Si_bridges": 40, "oxygens_on_one_Si": 16, "O_O_bonds": 0}, "structure_from_the_learned_potentials": {"cell_angstrom": [10.5, 10.5, 28.0], "elements": "O O Si O O O O O O O Si O O O Si Si O O Si Si O O Si Si O O Si O Si Si O Si Si Si Si Si O Si Si O Si O Si O O O O O Si O O O O O O Si O O O O O O O Si O O Si O O O O O Hf O O Hf O O O O O Hf Hf Hf O Hf O O O O Hf O O O Hf O O Hf Hf O O O O O O O Hf O O O Hf Hf Hf O O O O O O O O Hf O O O Hf Hf Hf O Hf O Hf O O Hf O O O O Hf Hf Hf O O O O O Zr O O La O O La Zr", "tags": "01011101001011010000100101111100011100000000010100001111011111011111100021121221221111222221221111221121121221112112212122112112122221121122122111111111111", "positions_angstrom": [[8.918, 8.432, 8.299], [3.313, 0.258, 12.249], [9.775, 1.052, 7.065], [8.052, 10.052, 10.097], [0.967, 0.379, 10.915], [5.796, 0.511, 10.947], [4.837, 8.443, 7.897], [0.022, 6.207, 16.689], [6.283, 1.078, 8.513], [0.777, 1.049, 6.478], [0.857, 7.589, 11.235], [5.702, 6.305, 5.469], [10.199, 2.738, 10.626], [4.536, 6.522, 9.805], [7.134, 6.383, 6.341], [2.342, 10.03, 11.203], [3.78, 4.45, 5.214], [2.109, 9.531, 5.353], [1.842, 8.138, 6.195], [5.511, 2.351, 7.867], [5.132, 6.804, 13.065], [2.535, 3.349, 7.168], [4.111, 5.93, 5.864], [8.759, 3.451, 10.359], [6.579, 3.515, 7.644], [1.637, 8.321, 15.757], [0.431, 1.49, 9.89], [3.688, 4.872, 11.667], [0.245, 9.232, 15.387], [8.846, 8.643, 9.866], [4.159, 5.885, 7.488], [8.142, 3.76, 7.367], [2.794, 3.078, 8.737], [2.431, 3.024, 15.524], [3.214, 5.649, 10.349], [9.899, 2.886, 15.457], [8.94, 2.442, 6.766], [2.239, 0.499, 6.051], [9.228, 8.556, 6.708], [8.087, 7.658, 5.939], [5.133, 6.892, 8.332], [8.111, 5.044, 6.342], [3.501, 2.99, 5.903], [4.367, 2.756, 8.936], [4.866, 2.257, 6.393], [2.443, 4.266, 16.643], [2.849, 6.98, 5.546], [8.562, 4.731, 11.356], [3.508, 9.333, 8.226], [3.264, 0.193, 7.332], [6.653, 6.576, 7.883], [2.259, 8.384, 7.764], [1.796, 8.684, 11.978], [1.931, 6.634, 10.519], [10.314, 9.921, 16.823], [6.449, 7.563, 13.466], [0.204, 7.961, 6.251], [2.551, 4.505, 9.422], [7.682, 2.239, 10.463], [10.405, 8.516, 10.295], [6.688, 7.694, 15.08], [2.72, 1.585, 16.354], [8.663, 4.085, 8.878], [7.005, 0.823, 9.978], [3.19, 9.671, 9.805], [8.92, 1.61, 15.26], [8.706, 6.314, 11.73], [1.806, 1.961, 9.225], [3.533, 3.251, 14.414], [9.102, 10.183, 6.456], [2.8, 1.732, 5.12], [9.939, 0.973, 8.685], [10.316, 8.054, 22.453], [5.032, 7.937, 19.27], [8.009, 2.71, 18.83], [6.816, 2.806, 22.455], [1.158, 8.003, 18.837], [1.569, 4.099, 22.827], [3.316, 1.33, 21.066], [6.46, 1.343, 13.833], [10.314, 9.305, 20.869], [3.316, 2.804, 22.453], [6.836, 1.017, 18.411], [10.337, 6.497, 18.63], [7.168, 6.468, 17.852], [10.072, 3.148, 18.956], [8.566, 1.66, 22.88], [3.316, 6.581, 21.068], [6.817, 6.58, 21.067], [8.564, 9.349, 22.827], [8.566, 5.468, 21.354], [8.689, 0.273, 19.249], [10.317, 6.583, 21.064], [1.565, 1.658, 22.878], [3.214, 8.355, 18.812], [6.546, 1.497, 16.563], [3.177, 6.578, 17.717], [10.316, 9.645, 18.744], [3.316, 8.055, 22.454], [5.065, 1.658, 22.879], [1.683, 2.699, 18.878], [8.922, 3.991, 14.738], [10.315, 1.332, 21.067], [4.55, 9.934, 14.655], [7.807, 6.632, 13.059], [5.066, 6.908, 22.879], [4.324, 4.986, 13.497], [6.815, 9.304, 20.871], [10.315, 4.055, 20.873], [5.055, 5.162, 19.249], [7.074, 2.882, 15.032], [6.919, 8.13, 18.869], [6.817, 8.053, 22.454], [3.334, 9.808, 17.464], [10.062, 3.289, 17.048], [5.062, 4.099, 22.828], [8.562, 4.1, 22.829], [0.922, 2.918, 14.906], [6.816, 1.331, 21.067], [4.334, 2.866, 18.257], [8.568, 6.908, 22.88], [5.066, 0.218, 21.354], [6.954, 4.176, 16.651], [8.142, 7.359, 10.607], [3.316, 4.054, 20.869], [3.152, 1.282, 18.418], [6.886, 4.558, 18.53], [1.564, 0.219, 21.352], [5.025, 0.521, 19.241], [5.066, 5.469, 21.355], [5.065, 9.348, 22.828], [8.564, 0.22, 21.354], [6.815, 4.053, 20.871], [1.567, 0.101, 19.273], [3.206, 4.444, 18.62], [1.564, 9.349, 22.825], [9.433, 8.486, 14.88], [8.913, 5.063, 19.182], [3.316, 9.303, 20.87], [10.316, 2.804, 22.455], [2.011, 6.324, 16.105], [1.565, 5.469, 21.355], [1.564, 6.908, 22.879], [6.974, 9.604, 17.608], [9.038, 8.01, 18.929], [2.863, 5.96, 14.468], [1.335, 5.264, 19.261], [5.254, 0.153, 12.782], [6.592, 9.098, 12.95], [1.059, 10.351, 14.545], [8.262, 6.118, 15.545], [6.121, 4.305, 14.067], [10.276, 6.669, 12.068], [7.474, 10.023, 15.245], [2.861, 10.15, 15.455]]}, "structure_after_r2SCAN": {"cell_angstrom": [10.5, 10.5, 28.0], "elements": "O O Si O O O O O O O Si O O O Si Si O O Si Si O O Si Si O O Si O Si Si O Si Si Si Si Si O Si Si O Si O Si O O O O O Si O O O O O O Si O O O O O O O Si O O Si O O O O O Hf O O Hf O O O O O Hf Hf Hf O Hf O O O O Hf O O O Hf O O Hf Hf O O O O O O O Hf O O O Hf Hf Hf O O O O O O O O Hf O O O Hf Hf Hf O Hf O Hf O O Hf O O O O Hf Hf Hf O O O O O Zr O O La O O La Zr", "tags": "01011101001011010000100101111100011100000000010100001111011111011111100021121221221111222221221111221121121221112112212122112112122221121122122111111111111", "positions_angstrom": [[8.918, 8.432, 8.299], [3.313, 0.273, 12.246], [9.775, 1.052, 7.065], [8.035, 10.056, 10.095], [0.968, 0.391, 10.919], [5.828, 0.549, 11.013], [4.837, 8.443, 7.897], [0.036, 6.169, 16.853], [6.283, 1.078, 8.513], [0.777, 1.049, 6.478], [0.859, 7.604, 11.22], [5.702, 6.305, 5.469], [10.196, 2.743, 10.63], [4.542, 6.505, 9.813], [7.134, 6.383, 6.341], [2.343, 10.037, 11.196], [3.78, 4.45, 5.214], [2.109, 9.531, 5.353], [1.842, 8.138, 6.195], [5.511, 2.351, 7.867], [5.151, 6.775, 13.111], [2.535, 3.349, 7.168], [4.111, 5.93, 5.864], [8.762, 3.465, 10.357], [6.579, 3.515, 7.644], [1.625, 8.295, 15.943], [0.43, 1.498, 9.886], [3.64, 4.919, 11.743], [0.252, 9.216, 15.556], [8.84, 8.653, 9.862], [4.159, 5.885, 7.488], [8.142, 3.76, 7.367], [2.794, 3.078, 8.737], [2.419, 3.018, 15.658], [3.213, 5.654, 10.374], [9.885, 2.827, 15.597], [8.94, 2.442, 6.766], [2.239, 0.499, 6.051], [9.228, 8.556, 6.708], [8.087, 7.658, 5.939], [5.133, 6.892, 8.332], [8.111, 5.044, 6.342], [3.501, 2.99, 5.903], [4.367, 2.756, 8.936], [4.866, 2.257, 6.393], [2.429, 4.25, 16.79], [2.849, 6.98, 5.546], [8.561, 4.746, 11.361], [3.508, 9.333, 8.226], [3.264, 0.193, 7.332], [6.653, 6.576, 7.883], [2.259, 8.384, 7.764], [1.8, 8.691, 11.973], [1.928, 6.648, 10.5], [10.364, 9.931, 16.989], [6.462, 7.546, 13.512], [0.204, 7.961, 6.251], [2.569, 4.493, 9.457], [7.681, 2.255, 10.464], [10.397, 8.536, 10.3], [6.678, 7.664, 15.135], [2.723, 1.584, 16.493], [8.663, 4.085, 8.878], [7.004, 0.839, 9.985], [3.194, 9.673, 9.807], [8.907, 1.559, 15.373], [8.71, 6.329, 11.74], [1.807, 1.961, 9.222], [3.498, 3.268, 14.529], [9.102, 10.183, 6.456], [2.8, 1.732, 5.12], [9.939, 0.973, 8.685], [10.331, 8.06, 22.614], [5.055, 7.944, 19.447], [7.998, 2.714, 18.988], [6.831, 2.813, 22.617], [1.178, 8.001, 19.021], [1.584, 4.106, 22.988], [3.331, 1.337, 21.227], [6.424, 1.345, 13.952], [10.329, 9.312, 21.031], [3.331, 2.811, 22.614], [6.847, 1.011, 18.54], [10.358, 6.5, 18.777], [7.194, 6.482, 18.003], [10.069, 3.147, 19.112], [8.581, 1.667, 23.041], [3.331, 6.588, 21.229], [6.832, 6.587, 21.228], [8.579, 9.356, 22.989], [8.581, 5.475, 21.516], [8.715, 0.282, 19.408], [10.332, 6.59, 21.225], [1.58, 1.665, 23.039], [3.238, 8.349, 18.96], [6.538, 1.499, 16.708], [3.192, 6.568, 17.879], [10.338, 9.644, 18.902], [3.331, 8.061, 22.616], [5.08, 1.665, 23.04], [1.705, 2.701, 19.051], [8.912, 3.964, 14.913], [10.33, 1.339, 21.228], [4.528, 9.958, 14.73], [7.832, 6.648, 13.095], [5.082, 6.915, 23.041], [4.304, 4.994, 13.57], [6.83, 9.311, 21.032], [10.33, 4.062, 21.034], [5.071, 5.156, 19.411], [7.043, 2.884, 15.156], [6.944, 8.139, 19.027], [6.832, 8.06, 22.616], [3.357, 9.796, 17.611], [10.058, 3.173, 17.204], [5.077, 4.106, 22.989], [8.577, 4.107, 22.991], [0.908, 2.885, 15.05], [6.831, 1.338, 21.229], [4.333, 2.867, 18.39], [8.583, 6.915, 23.041], [5.081, 0.225, 21.516], [6.936, 4.18, 16.794], [8.139, 7.376, 10.624], [3.331, 4.061, 21.031], [3.154, 1.287, 18.552], [6.893, 4.573, 18.662], [1.58, 0.226, 21.513], [5.045, 0.534, 19.399], [5.081, 5.476, 21.516], [5.08, 9.355, 22.989], [8.579, 0.226, 21.516], [6.83, 4.06, 21.033], [1.584, 0.101, 19.434], [3.215, 4.438, 18.774], [1.579, 9.356, 22.987], [9.426, 8.464, 15.091], [8.934, 5.057, 19.329], [3.331, 9.31, 21.031], [10.331, 2.811, 22.617], [2.042, 6.309, 16.26], [1.58, 5.476, 21.516], [1.58, 6.915, 23.041], [6.997, 9.597, 17.747], [9.057, 8.009, 19.103], [2.94, 5.995, 14.641], [1.339, 5.261, 19.423], [5.232, 0.175, 12.822], [6.556, 9.098, 13.031], [1.08, 10.299, 14.678], [8.267, 6.134, 15.661], [6.098, 4.302, 14.193], [10.282, 6.684, 12.067], [7.401, 10.016, 15.336], [2.866, 10.135, 15.6]]}, "run_times": ["melt and quench of 2 cells with the learned potential PET-MAD, 64 runs (155 atoms): 3,767 to 5,596 s each on 4 vCPUs (AMD EPYC, Intel Xeon).", "r²SCAN relaxation, 128 runs (155 atoms): 109 to 782 s each on 16 vCPUs (AMD EPYC, Intel Xeon).", "HSE06 single point, 3 runs (155 atoms): 532 to 714 s each on 16 vCPUs (AMD EPYC, Intel Xeon)."]}